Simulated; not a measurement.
{"subject": "Segregation of Ru in place of Si to the coincidence interface of C54 TiSi2(001) with bcc Ta(110)", "series": ["Guests in place of Si at the coincidence interface of C54 TiSi2(001) with bcc Ta(110), in which the guest changes", "Ru in place of Si at the interfaces of TiSi2 (C54), in which the other material or the faces that meet changes"], "method": "Plane-wave PAW r²SCAN, at a cutoff of 450 eV, with no spin–orbit coupling, zero-point energy or entropy. The periodic cell has 168 sites and one guest for every 1.18 nm² of the interface, 8.2 Å from its images. Its size is fixed, and its second interface, whose atoms are held, is 13.0 Å away across the TiSi2. The learned potential PET-MAD proposed forms at the interface from 108 starts. r²SCAN relaxed 8 of those forms, mostly the likeliest to be lowest. The perfect crystal, in a cell of 96 sites, was searched likewise. Throughout, the perfect crystal included, the guest replaces one Si atom. It may prefer another sort of site, which isn't compared here. A guest beside a vacancy wasn't tried, and a large one may lie lower there. Nor was it tried on the sites of the Ta or inside that, where it may lie lower. Relaxations ran to 0.015 eV/Å, looser than the program's default, on 3 k-points with a Gaussian smearing of 0.25 eV. Each energy is a single point on 22 k-points, at a smearing of 0.15 eV, with a search for lower electronic states, extrapolated to no smearing. In those the program solves a few k-points and interpolates to the rest, which isn't its default, and the search's trials take a coarser mesh. The other cells' meshes are about as dense. The other methods are such single points on r²SCAN's lowest structures, scaled to their own volume of TiSi2: PBEsol (360 eV, lengths × 0.996) and RPBE (360 eV, lengths × 1.0114). Neighbours are an element's atoms up to 1.25 times as far as its nearest. A segregation energy is a form's energy less that of the guest's lowest form in the perfect crystal, so a negative one means that the interface binds it. Whether the guest would dissolve or precipitate isn't tested.", "known_errors": "In our tests on 6 cases at interfaces, twice the area moved the lowest segregation energy by 0.04 eV on average (8% of the mean size, and at most 0.11 eV), and the change in the work of separation by 0.07 eV on average (8% of the mean size, and at most 0.18 eV). Harder searches on other potentials found a form over 0.05 eV lower, in the bulk or at the interface, in none of 20 random cases, and on the faces in 4 of 20. None of those tests had a compound wire or SiO2. ", "lab_check": "Too few measurements could be compared to pass or fail our segregation energies at interfaces. Against the only one, a loosely measured enthalpy at Al's interface with Al₂O₃, r²SCAN bound the guest too weakly, by 57% of the measured size.", "clean_interface": {"method": "r²SCAN", "surface_cells_of_wire_and_partner": [6, 15], "angle_between_their_shortest_lattice_vectors_deg": 10.7, "wire_strain_percent": 0, "partner_principal_strains_percent": [1.6, 0.2], "wire_thickness_A": 13.0, "partner_thickness_A": 9.3, "wire_atoms_in_a_full_layer": 18, "wire_atoms_added_at_the_interface": 0, "wires_outer_layers": [{"atoms": 18, "spacing_from_the_partners_first_layer_A": 2.25}], "pairs_across_the_interface": {"Si-Ta": {"shortest_A": 2.52, "within_3.37_A": {"pairs_per_nm2": 28.8, "mean_A": 2.77}}, "Ti-Ta": {"shortest_A": 2.63, "within_3.96_A": {"pairs_per_nm2": 22.9, "mean_A": 3.26}}}, "work_of_separation_J_m2": 3.99, "work_of_adhesion_against_a_perfect_face_J_m2": 3.99, "work_of_parting_one_layer_within_the_wire_J_m2": 2.99, "found_by": "learned potentials' searches over translations and the number of the wire's formula units, with the lowest forms relaxed in r²SCAN. The orientation and termination were chosen, and the interface was kept sharp."}, "in_the_perfect_crystal": [{"form": "in place of Si", "r²SCAN": {"site_without_the_guest": {"neighbours": "5 Si at a mean 2.66 Å and 5 Ti at a mean 2.67 Å", "Voronoi_volume_A3": 13.9}, "guest_to_neighbours_A": {"Ti": [2.54, 2.55, 2.55, 2.87, 2.88], "Si": [2.55, 2.55, 2.63, 2.63, 2.79, 2.99, 2.99]}, "guest_Voronoi_volume_A3": 13.6, "largest_move_of_the_host_A": 0.17, "guest_Bader_charge_e": -0.93}}], "at_the_interface": [{"form": "in place of Si, 1.2 Å from the plane", "such_places_per_nm2": 0.85, "r²SCAN": {"site_without_the_guest": {"neighbours": "4 Si at a mean 2.73 Å, 3 Ta at a mean 2.64 Å and 2 Ti at a mean 2.75 Å", "Voronoi_volume_A3": 15.7}, "guest_off_that_site_A": 0.99, "guest_to_neighbours_A": {"Si": [2.41, 2.43, 2.52, 2.55, 2.69], "Ta": [2.75, 3.03, 3.21], "Ti": [2.77, 2.85, 3.23, 3.46]}, "guest_Voronoi_volume_A3": 14.9, "largest_move_of_the_host_A": 0.5, "guest_Bader_charge_e": -1.02, "segregation_energy_eV": -2.43}}, {"form": "in place of Si, 2.3 Å from the plane", "such_places_per_nm2": 0.85, "r²SCAN": {"site_without_the_guest": {"neighbours": "6 Si at a mean 2.73 Å and 5 Ti at a mean 2.82 Å", "Voronoi_volume_A3": 15.1}, "guest_off_that_site_A": 1.15, "guest_to_neighbours_A": {"Si": [2.4, 2.41, 2.42, 2.46, 2.47], "Ti": [2.71, 2.81, 3.01, 3.21, 3.33], "Ta": [3.31]}, "guest_Voronoi_volume_A3": 14.2, "largest_move_of_the_host_A": 1.1, "guest_Bader_charge_e": -1.03, "segregation_energy_eV": -2.04}}, {"form": "in place of Si, 1.3 Å from the plane", "such_places_per_nm2": 0.85, "r²SCAN": {"site_without_the_guest": {"neighbours": "3 Si at a mean 2.65 Å, 5 Ti at a mean 2.76 Å and 2 Ta at a mean 2.75 Å", "Voronoi_volume_A3": 15.1}, "guest_to_neighbours_A": {"Ti": [2.48, 2.56, 3.06], "Si": [2.49, 2.54, 2.55], "Ta": [2.72, 2.73]}, "guest_Voronoi_volume_A3": 15.2, "largest_move_of_the_host_A": 0.37, "guest_Bader_charge_e": -1.28, "segregation_energy_eV": -1.75}}, {"form": "in place of Si, 1.2 Å from the plane (the tightest site)", "such_places_per_nm2": 0.85, "r²SCAN": {"site_without_the_guest": {"neighbours": "5 Si at a mean 2.56 Å, 4 Ti at a mean 2.69 Å and 1 Ta at a mean 2.52 Å", "Voronoi_volume_A3": 12.9}, "guest_off_that_site_A": 0.82, "guest_to_neighbours_A": {"Si": [2.38, 2.4, 2.51, 2.55, 2.61], "Ti": [2.54, 3.03], "Ta": [2.62, 3.13]}, "guest_Voronoi_volume_A3": 14.2, "largest_move_of_the_host_A": 0.86, "guest_Bader_charge_e": -1.16, "segregation_energy_eV": -1.61}}, {"form": "in place of Si, 1.5 Å from the plane", "such_places_per_nm2": 0.85, "r²SCAN": {"site_without_the_guest": {"neighbours": "5 Si at a mean 2.55 Å, 4 Ti at a mean 2.70 Å and 1 Ta at a mean 2.53 Å", "Voronoi_volume_A3": 12.9}, "guest_off_that_site_A": 0.83, "guest_to_neighbours_A": {"Si": [2.3, 2.39, 2.4, 2.45, 2.83], "Ti": [2.59, 2.72, 2.91], "Ta": [2.67]}, "guest_Voronoi_volume_A3": 13.5, "largest_move_of_the_host_A": 0.46, "guest_Bader_charge_e": -1.36, "segregation_energy_eV": -1.57}}, {"form": "in place of Si, 0.9 Å from the plane", "such_places_per_nm2": 0.85, "r²SCAN": {"site_without_the_guest": {"neighbours": "4 Si at a mean 2.73 Å, 4 Ta at a mean 2.89 Å and 3 Ti at a mean 2.77 Å", "Voronoi_volume_A3": 15.8}, "guest_off_that_site_A": 0.34, "guest_to_neighbours_A": {"Si": [2.48, 2.55, 2.56, 2.74], "Ta": [2.64, 2.68, 3.1, 3.28], "Ti": [2.64, 2.83, 3.16]}, "guest_Voronoi_volume_A3": 15.2, "largest_move_of_the_host_A": 0.22, "guest_Bader_charge_e": -1.02, "segregation_energy_eV": -1.56}}, {"form": "in place of Si, 1.2 Å from the plane (the roomiest site)", "such_places_per_nm2": 0.85, "r²SCAN": {"site_without_the_guest": {"neighbours": "3 Ta at a mean 2.74 Å, 4 Ti at a mean 2.79 Å and 6 Si at a mean 3.12 Å", "Voronoi_volume_A3": 16.3}, "guest_off_that_site_A": 0.98, "guest_to_neighbours_A": {"Si": [2.4, 2.47, 2.53, 2.68], "Ta": [2.6, 3.23], "Ti": [2.8, 2.83, 2.89, 3.48]}, "guest_Voronoi_volume_A3": 16.0, "largest_move_of_the_host_A": 0.24, "guest_Bader_charge_e": -1.16, "segregation_energy_eV": -1.01}}], "lowest_form": {"segregation_energy_eV": {"r²SCAN": -2.43, "PBEsol": -2.35, "RPBE": -2.25}, "agreement": "The methods agree on the sign. In r²SCAN, PBEsol and RPBE the interface binds the guest. They span 0.18 eV, or 7% of the largest."}, "cohesion": {"method": "The cell is parted between its two materials by 13 Å of vacuum, with a dipole correction, and relaxed. The change in the work of separation is the guest's energy on the faces less that in its lowest form at the interface (Rice and Wang's measure), so a positive one strengthens it and a negative one embrittles it. This is ideal brittle parting, with no plasticity, and it matters only as far as the guest gathers there. r²SCAN relaxed 10 of the potential's forms on the faces. The two materials stay joined at the cell's second interface.", "lab_check": "This sort missed its lab check, of the sign of a guest's effect on adhesion. With the guest in the lowest form that counted on either face, r²SCAN (in some cases r²SCAN+rVV10) had the right sign in 12 of 13 cases where it lowers a measured adhesion, and in 6 of 11 where it raises one (3 of 11 before we found values on oxides' faces unsound, and stopped counting them). With the guest kept on the wire's face those were 9 of 13 and 9 of 11. Most of the measurements are loose, and a bare face can be far more reactive than a real one.", "with_the_guest_on_the_face_of_the_wire": {"form": "in place of Si, 0.8 Å beneath the outermost plane of the face of TiSi2, though open to the vacuum", "r²SCAN": {"site_without_the_guest": {"neighbours": "4 Si at a mean 2.70 Å and 3 Ti at a mean 2.60 Å"}, "guest_off_that_site_A": 1.33, "guest_to_neighbours_A": {"Si": [2.36, 2.4, 2.4, 2.46, 2.51], "Ti": [2.76, 2.79, 2.83, 3.22]}, "largest_move_of_the_host_A": 1.3, "guest_Bader_charge_e": -1.1, "change_in_work_function_eV": 0.03, "segregation_energy_eV": -2.33}, "change_in_work_of_separation_eV_per_guest": {"r²SCAN": 0.09, "PBEsol": -0.02, "RPBE": 0.12}, "on_another_form": "In PBEsol the change is that of another of r²SCAN's forms there, which lies lower in that method."}, "with_the_guest_on_the_face_of_the_other_material": {"form": "1.6 Å beyond the outermost plane of the face of Ta, with one Si site left empty on the other face", "r²SCAN": {"site_without_the_guest": {"neighbours": "3 Si at a mean 2.53 Å and 2 Ti at a mean 2.58 Å"}, "guest_to_neighbours_A": {"Ta": [2.41, 2.41, 2.81, 2.81]}, "largest_move_of_the_host_A": 1.33, "guest_Bader_charge_e": -1.02, "change_in_work_function_eV": -0.27}}, "notes_on_the_results": {"doubts": ["The clean TiSi2 parts more easily within itself, so this isn't where the joint would break, and its own atoms may also gain by staying on the other face."]}}, "structure": {"about": "The lowest form at the interface, relaxed in r²SCAN, in Å, from the guest outwards. The interface is normal to z.", "cell": [[7.115, 4.132, 0.0], [-7.2, 12.397, 0.0], [-0.696, -0.147, 22.299]], "atoms": "Ru 0.00 0.00 0.00; Si 1.07 0.98 -1.93; Si -0.74 2.24 0.55; Si -1.72 -1.84 -0.05; Si -1.45 -0.27 -2.08; Si 1.62 -2.13 0.29; Ta -0.24 -1.49 2.30; Ti -2.73 0.48 0.05; Ti 0.77 -1.77 -2.10; Ta 1.23 1.51 2.32; Ta -1.67 0.95 2.58; Ti 3.18 0.56 -0.07; Ti -1.38 2.39 -2.08; Ta 2.62 -0.86 2.33; Si 2.13 3.07 0.27; Si 3.17 -0.36 -2.34; Ti -0.45 -4.04 0.00; Si -1.65 -3.22 -2.11; Si -2.83 3.17 -0.32; Si 0.88 -0.31 -4.18; Ta -3.12 -1.92 2.27; Si 0.96 3.82 -1.98; Si -3.91 1.07 -2.11; Si -1.56 1.03 -4.21; Ti 3.30 2.49 -2.09; Ta 1.32 -3.88 2.28; Ta -0.25 3.92 2.57; Ta 0.53 0.06 4.68; Ti -0.26 4.71 0.06; Ti -1.52 -1.72 -4.20; Si 3.06 -3.13 -2.08; Ti 0.85 2.39 -4.15; Si 4.63 -1.62 0.51; Si 0.82 -4.50 -2.14; Ta -3.09 3.44 2.18; Ta -4.55 0.48 2.38; Ta -1.62 -4.34 2.48; Si -4.93 1.85 0.18; Ta -2.36 -0.52 4.74; Si 0.80 -3.14 -4.26; Si 3.19 1.06 -4.31; Ta -0.95 2.53 4.77; Ta -0.84 -2.91 4.69; Ta 1.98 -2.39 4.66; Si 1.76 -5.32 0.14; Ti 3.20 -1.76 -4.33; Si -3.86 -0.30 -4.24; Si -1.59 5.15 -2.05; Ta 3.37 0.65 4.64; Si -1.52 3.80 -4.19; Ta 4.15 -3.26 2.56; Ti 4.24 -4.09 0.03; Ta 1.92 3.09 4.71; Si -3.98 3.84 -2.24; Ti 5.41 -1.71 -2.16; Si -2.80 5.64 0.23; Ti -3.95 2.42 -4.27; Ti -0.37 0.35 -6.32; Ta -3.79 1.99 4.69; Si -1.52 -4.48 -4.32; Si 0.77 5.13 -4.20; Si -0.34 -6.68 -0.36; Si 1.95 -1.05 -6.41; Si -0.33 -2.41 -6.35; Ti -5.18 4.47 -0.06; Ti 0.79 6.56 -2.05; Si 3.24 -4.46 -4.22; Si 2.03 1.75 -6.40; Ta 4.86 -1.83 4.68; Si -0.39 3.07 -6.28; Ti 3.22 -5.87 -2.06; Si -2.77 -1.09 -6.35; Ta -5.96 2.95 2.37; Si -2.69 1.75 -6.32; Ta -0.12 -1.45 6.99; Ta -1.64 6.55 2.34; Ta 0.58 -5.43 4.61; Ta -0.14 -6.89 2.15; Ta -2.39 5.00 4.68; Ta 1.27 1.57 6.99; Ta -1.61 1.02 7.06; Ti 0.82 -5.86 -4.31; Ta 0.48 5.59 4.73; Ta 2.75 -6.39 2.35; Si -0.43 7.40 0.21; Si 5.60 -4.47 -2.08; Ta 2.69 -0.87 6.95; Ta 3.40 -4.93 4.70; Si 5.53 -3.14 -4.28; Si 0.86 -7.28 -2.27; Ti 2.02 -3.79 -6.40; Ti 4.37 0.33 -6.45; Si -4.02 5.20 -4.28; Ta -2.99 -1.95 7.00; Ti -1.60 6.53 -4.22; Ti 2.01 4.49 -6.38; Ta -0.23 4.04 7.00; Ta 1.30 -3.94 6.99; Si 4.44 -2.38 -6.45; Ti -2.74 4.47 -6.32; Si -0.40 -5.20 -6.45; Ta -5.22 4.48 4.66; Ta -4.45 0.50 7.00; Ta -1.52 -4.42 6.92; Ta -3.06 3.51 7.04; Si -0.37 -1.05 -8.41; Si -6.32 3.75 -4.31; Si -0.37 1.75 -8.44; Si -0.35 5.89 -6.34; Ta 4.11 -3.44 6.93; Si -5.16 3.10 -6.44; Ti 1.98 0.33 -8.59; Ti -2.85 0.37 -8.40; Ta 6.27 -4.33 4.64; Si 2.06 -2.41 -8.55; Si 4.38 -5.16 -6.34; Si 1.91 3.07 -8.55; Si -2.75 -2.39 -8.56; Ta 0.71 0.06 9.30; Ti -0.39 -3.76 -8.54; Si 2.07 -6.53 -6.43; Si -2.81 3.08 -8.45; Ti -0.32 4.46 -8.39; Ta -5.92 2.96 6.95; Ta -1.66 6.48 7.00; Si 4.32 -1.06 -8.64; Ta -0.81 2.45 9.37; Ta -2.19 -0.45 9.50; Ta -0.78 -3.04 9.29; Ta -0.12 -6.97 6.94; Ta 2.70 -6.43 6.97; Ta 2.05 -2.33 9.36; Ta 3.49 0.65 9.32; Ta 2.04 3.17 9.24; Ti 6.78 -3.77 -6.42; Si -5.08 1.76 -8.57; Si 1.96 -5.15 -8.56; Ta -3.80 2.07 9.37; Ta 4.86 -1.87 8.91; Ti 4.41 -3.81 -8.54; Si -1.62 -0.37 -10.31; Si -2.80 5.88 -8.40; Ta 0.47 5.49 9.24; Ti 0.76 -1.62 -10.63; Si 0.48 1.03 -10.75; Si -0.30 -6.52 -8.63; Ta 0.55 -5.54 9.35; Ti -1.60 2.41 -10.54; Ta -2.42 4.97 9.50; Ti -5.16 4.50 -8.61; Ta 3.39 -4.84 9.29; Si -0.44 7.22 -8.54; Si -1.58 -3.01 -10.77; Ti 3.08 2.26 -10.66; Si 3.16 -0.44 -10.89; Si 0.76 -4.31 -10.70; Ta -5.31 4.47 9.28; Si -3.88 0.79 -10.90; Si 3.24 -3.26 -10.70; Si 0.67 4.04 -10.90; Si -1.57 5.20 -10.31; Si -3.67 3.81 -10.77; Ta 6.23 -4.39 9.32; Ti 5.56 -1.72 -10.77; Ti 3.24 -5.95 -10.63; Ti 0.83 6.70 -10.66; Si 5.58 -4.56 -10.77; Si 0.85 -7.13 -10.90"}, "run_times": ["relaxations with the learned potential PET-MAD, which propose the guest's sites, 3 runs (96 to 168 atoms): 95 to 627 s each on 16 vCPUs (AMD EPYC).", "r²SCAN relaxation, 16 runs (96 to 168 atoms): 79 to 1,215 s each on 8 vCPUs (AMD EPYC, AMD EPYC 9755, Intel Xeon).", "r²SCAN single point, with a search for lower electronic states, in the DFT code, 2 runs (96 atoms): 330 to 475 s each on 8 vCPUs (AMD EPYC, Intel Xeon).", "PBEsol stresses of the perfect crystal, for its lattice, in the DFT code (6 atoms): 76 s on 16 vCPUs (AMD EPYC).", "PBEsol single point, with a search for lower electronic states, in the DFT code, 2 runs (96 atoms): 216 to 245 s each on 8 vCPUs (AMD EPYC).", "RPBE stresses of the perfect crystal, for its lattice, in the DFT code (6 atoms): 59 s on 16 vCPUs (AMD EPYC).", "RPBE single point, with a search for lower electronic states, in the DFT code, 2 runs (96 atoms): 179 to 201 s each on 8 vCPUs (AMD EPYC).", "r²SCAN single point, with a search for lower electronic states, in the DFT code, 8 runs (168 atoms): 700 to 1,944 s each on 16 vCPUs (AMD EPYC, Intel Xeon).", "PBEsol single point, with a search for lower electronic states, in the DFT code, 2 runs (168 atoms): 301 to 386 s each on 16 vCPUs (Intel Xeon, Intel Xeon 6975P-C).", "RPBE single point, with a search for lower electronic states, in the DFT code, 2 runs (168 atoms): 474 to 615 s each on 16 vCPUs (AMD EPYC).", "r²SCAN relaxation, in which at least one calculation stopped for want of memory, 21 runs: 669 to 2,444 s each on 8 vCPUs (AMD EPYC, AMD EPYC 9755, Intel Xeon).", "r²SCAN relaxation, 21 runs (168 atoms): 19 to 54 s each on one H100.", "r²SCAN single point, with a search for lower electronic states, in the DFT code, 4 runs (168 atoms): 101 to 142 s each on one H100.", "PBEsol single point, with a search for lower electronic states, in the DFT code, 4 runs (168 atoms): 29 to 33 s each on one H100.", "RPBE single point, with a search for lower electronic states, in the DFT code, 4 runs (168 atoms): 34 to 39 s each on one H100."]}